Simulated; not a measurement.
{"film": "amorphous In–Ga–Zn oxide (In:Ga:Zn = 1:1:2)", "defect": "one H in an oxygen vacancy", "method": "Plane-wave PAW DFT in VASP 6.6.1, with the potentials In_d, Ga_d_GW, Zn, O and H, at 450 eV, in a periodic amorphous cell of about 72 metal atoms, made self-consistent at the one k-point (¼, ¼, ¼). Each run begins with a rough one in PBEsol, which in a charged cell gives a BRMIX warning, as it starts from neutral atoms. Every run is a single point at a structure that r²SCAN relaxed in our DFT code, in a cell that a learned potential had quenched. A defect's structure is a minimum from a search about one site. It needn't be the lowest there, nor its charge the stable one. The cell has one defect for about 100 O, and a uniform background cancels any charge. Its O are matched to the perfect film's by the least movement, which also names any vacant site, and a distance from the defect is from the nearest of that site and its H. r²SCAN and LAK are meta-GGAs, and HSE06 is a screened hybrid. A hyperfine coupling, as ESR or ENDOR sees it, is between the cell's one unpaired electron and a nucleus, with the atoms at rest, scalar relativity and no spin–orbit coupling. It has an isotropic (Fermi contact) part and a dipolar one, and its principal values include both. The core's polarisation is included for O, and left out for the metals. The nuclear g-factors are 5.586 for ¹H, −0.758 for ¹⁷O, 1.231 for ¹¹⁵In, 1.344 for ⁶⁹Ga and 0.350 for ⁶⁷Zn, from PySCF's table. An atom's spin is that within its own sphere, so the atoms' spins add up to less than one, and H's small sphere holds only about 37% of a neutral H atom's. The spread is the share of the atoms over which the spin lies, by the participation ratio of their spins' sizes. The pattern's standard deviation is that in field of all the ESR lines together, resolved splittings included, from the couplings of all the cell's In, Ga and H, taken as those isotopes, over all directions, at a g of 2 and in a much greater field. It isn't one line's width, and where one nucleus gives most of it, ESR may see separate lines. In, Ga and Zn count as bonded to O within 2.65, 2.35 and 2.5 Å, and to H within 2.45, 2.2 and 2.25, and H to O within 1.3.", "film's_making": "The film is modelled by 8 cubic, periodic and stoichiometric cells of 162 atoms, with no surface and no hydrogen of their own. A learned potential cooled each from a melt, at 30 K/ps from 1,900 to 700 K, at no pressure. Most compositions were cooled more slowly, but those like this one then tend to crystallise. r²SCAN relaxed the cells to zero pressure, though a cube keeps a shear stress of about 1 GPa, and aged them: it put a vacancy (neutral, and +2) or a proton at each O, or a hydride beside each metal atom, relaxed, undid that and relaxed again, and kept any form that was over 0.04 eV lower with no O–O or metal–metal bond. A wider search can still find lower ones. A sputtered or ALD film isn't made so, and its structure may differ.", "known_errors": "Such a form is almost never the stable one, and many sites have none. Of about 2,100, 99% lay over the mean of the two neighbouring charges in HSE06, and a neutral H atom by 1.7 to 3.2 eV. In eight small radicals in r²SCAN, each element's largest principal values were on average within 3% of those of PySCF with all electrons. In another, whose spin lies in a p orbital of O, r²SCAN's isotropic part there was 50% too large, and HSE06's 4%. At a Zn with spin in its d shell, the core's term that is left out can exceed the isotropic coupling. In six defects' cells in r²SCAN, four k-points moved the largest isotropic coupling by at most 3%, though in three the gap closed, so a larger cell, which wasn't tried, might not hold the electron so. LAK's and HSE06's values are at r²SCAN's structure, and would differ at their own. No second code has repeated a film.", "lab_check": "Against the largest principal values at ten nuclei, of interstitial Zn in ZnSe, H in CaF₂, muonium in MgO and the radicals ZnH, GaO and InO, HSE06's median miss was 5%, with eight within 30%, which passes our bars of 15% and three quarters. r²SCAN's was 5%, and LAK's 6%. But the only Ga and In among them, in GaO and InO, were 46 and 68% too small in HSE06, 30 and 44% in r²SCAN, and 10 and 12% in LAK. We found no measured coupling of a vacancy, or in a film.", "series": "Hyperfine couplings: single H atoms in oxygen vacancies in amorphous In–Ga–Zn oxide (In:Ga:Zn = 1:1:2)", "cell": {"name": "cell 3, site 109", "atoms_with_no_defect": "In18 Ga18 Zn36 O90", "side_Å": 12.61, "film's_density_g/cm³": 5.67}, "charge": "0", "hydrogen_is": "H on metal", "metals_about_the_vacant_site_in_the_perfect_film": "In2Zn2", "atoms_within_4_Å_of_the_defect_or_described_below,_by_their_numbers_in_this_cell,_xyz_in_Å": "the vacant site: -2.12 -0.48 3.71; H 161: 0.00 0.00 0.00; Zn 63: 1.38 0.81 0.18; Zn 65: -2.85 -1.90 2.61; In 7: -0.83 0.72 2.63; Zn 40: -3.74 0.72 4.46; Zn 50: 0.52 -1.91 0.99; O 143: -1.24 -1.08 1.66; In 16: -2.20 -0.69 -0.43; O 154: -2.50 -2.80 4.50; O 158: 1.36 -1.93 -0.86; O 135: -2.05 1.42 -0.75; Zn 60: -0.92 -2.17 5.33; O 124: 1.25 1.65 -1.70; Zn 61: 1.18 -0.70 -2.32; Ga 22: -0.49 2.23 -1.50; O 157: 0.80 1.88 1.84; O 128: 0.50 0.53 4.26; O 125: -0.87 -0.53 -2.69; O 89: -4.18 -0.56 5.81; O 153: -2.46 2.11 2.14; O 147: -3.82 -0.69 1.12; Zn 42: -4.17 1.09 1.78; O 160: 3.23 0.57 0.17; O 116: 2.15 -1.55 1.98; O 107: -5.39 0.77 3.34; O 103: -5.11 -2.40 3.31; O 85: -3.52 2.53 5.08; O 127: -2.16 -2.79 -0.76; O 120: -0.49 3.61 -0.26; O 110: 0.71 -2.63 4.58; In 2: -4.48 -2.75 5.38; O 113: -0.99 -1.43 -5.53; Zn 37: -2.90 -0.97 -5.33; O 118: -1.58 1.42 -5.71; O 80: -3.05 -3.74 1.97; O 74: -0.02 -3.76 1.10; In 5: 0.25 1.75 6.02; Ga 27: -1.98 3.45 0.85; In 3: 6.24 2.63 3.53", "about_this_form": ["A wider search in r²SCAN has since found a lower form at this site and charge.", "In r²SCAN this form's highest filled level lies over the conduction edge or within 0.3 eV of it, so in a larger cell the band may take its electrons."], "electrons": "one more than O²⁻, OH⁻, H⁻ and H₂ need", "spin's_spread": {"r²SCAN": 0.106, "LAK": 0.093, "HSE06": 0.085}, "atom_with_the_most_spin_in_its_sphere": {"r²SCAN": "Zn 40", "LAK": "Zn 40", "HSE06": "Zn 40"}, "nuclei,_which_are_any_H_and_the_atoms_with_the_most_spin_or_contact_density": [{"nucleus": "¹H of atom 161", "neighbours_(and_how_many_O_each_metal_has)": "Zn at 1.61 Å (3 O), Zn at 2.21 Å (4 O), In at 2.34 Å (6 O); nearest O at 2.34 and 2.52 Å", "spin_in_s,_p_and_d": {"r²SCAN": "0.009 0.000 0.000", "LAK": "0.007 0.000 0.000", "HSE06": "0.007 0.000 0.000"}, "isotropic_coupling_MHz": {"r²SCAN": 34.4, "LAK": 27.3, "HSE06": 25.3}, "principal_values_MHz": {"r²SCAN": [33.6, 33.8, 35.9], "LAK": [26.5, 26.6, 28.8], "HSE06": [24.5, 24.7, 26.9]}}, {"nucleus": "⁶⁷Zn of atom 40", "neighbours": "O at 1.91, 1.92 and 1.99 Å; nearest metal Zn at 2.74 Å", "from_the_defect_Å": 2.15, "in_the_perfect_film": "O at 1.94, 1.95, 1.99 and 2.04 Å; nearest metal Zn at 2.83 Å", "moved_from_there_Å": 0.19, "spin_in_s,_p_and_d": {"r²SCAN": "0.040 0.036 0.004", "LAK": "0.041 0.039 0.005", "HSE06": "0.041 0.037 0.004"}, "isotropic_coupling_MHz": {"r²SCAN": 183, "LAK": 183, "HSE06": 181}, "principal_values_MHz": {"r²SCAN": [175, 177, 196], "LAK": [174, 176, 199], "HSE06": [173, 175, 195]}}, {"nucleus": "¹¹⁵In of atom 7", "neighbours": "O at 2.08, 2.12, 2.16 and 2.19 Å; nearest metal Zn at 3.30 Å", "from_the_defect_Å": 2.06, "in_the_perfect_film": "O at 2.10, 2.11, 2.15, 2.17 and 2.19 Å; nearest metal Zn at 3.08 Å", "moved_from_there_Å": 0.08, "spin_in_s,_p_and_d": {"r²SCAN": "0.042 0.021 0.006", "LAK": "0.042 0.022 0.005", "HSE06": "0.051 0.022 0.007"}, "isotropic_coupling_MHz": {"r²SCAN": 1333, "LAK": 1248, "HSE06": 1451}, "principal_values_MHz": {"r²SCAN": [1303, 1304, 1391], "LAK": [1214, 1215, 1315], "HSE06": [1417, 1418, 1518]}}, {"nucleus": "¹⁷O of atom 143", "neighbours_(and_how_many_O_each_metal_has)": "Zn at 2.04 Å (5 O), Zn at 2.06 Å (4 O), In at 2.08 Å (4 O), In at 2.33 Å (6 O)", "from_the_defect_Å": 2.31, "in_the_perfect_film": "Zn at 1.98 Å (4 O), In at 2.11 Å (5 O), Zn at 2.13 Å (4 O), In at 2.21 Å (6 O)", "moved_from_there_Å": 1.34, "spin_in_s,_p_and_d": {"r²SCAN": "0.004 0.051 0.000", "LAK": "0.005 0.054 0.000", "HSE06": "0.005 0.049 0.000"}, "isotropic_coupling_MHz": {"r²SCAN": -39.7, "LAK": -43.0, "HSE06": -44.6}, "principal_values_MHz": {"r²SCAN": [-29.4, -29.9, -59.9], "LAK": [-33.2, -33.3, -62.4], "HSE06": [-34.2, -34.7, -65.0]}}, {"nucleus": "¹⁷O of atom 128", "neighbours_(and_how_many_O_each_metal_has)": "In at 2.12 Å (4 O), In at 2.16 Å (5 O), In at 2.32 Å (5 O), In at 2.40 Å (6 O)", "from_the_defect_Å": 2.87, "in_the_perfect_film": "In at 2.15 Å (5 O), In at 2.16 Å (5 O), In at 2.24 Å (5 O), In at 2.41 Å (6 O)", "moved_from_there_Å": 0.09, "spin_in_s,_p_and_d": {"r²SCAN": "0.005 0.040 0.000", "LAK": "0.005 0.045 0.000", "HSE06": "0.006 0.039 0.000"}, "isotropic_coupling_MHz": {"r²SCAN": -47.6, "LAK": -48.2, "HSE06": -51.3}, "principal_values_MHz": {"r²SCAN": [-39.9, -40.0, -62.9], "LAK": [-40.2, -40.3, -64.0], "HSE06": [-43.3, -43.4, -67.3]}}, {"nucleus": "⁶⁹Ga of atom 27", "neighbours": "O at 1.85, 1.86, 1.87 and 1.92 Å; nearest metal Zn at 2.81 Å", "from_the_defect_Å": 4.06, "in_the_perfect_film": "O at 1.85, 1.87, 1.88 and 1.92 Å; nearest metal Zn at 2.82 Å", "moved_from_there_Å": 0.03, "spin_in_s,_p_and_d": {"r²SCAN": "0.006 0.005 0.001", "LAK": "0.006 0.005 0.001", "HSE06": "0.006 0.005 0.001"}, "isotropic_coupling_MHz": {"r²SCAN": 124, "LAK": 117, "HSE06": 117}, "principal_values_MHz": {"r²SCAN": [121, 121, 131], "LAK": [113, 113, 124], "HSE06": [114, 114, 125]}}, {"nucleus": "¹¹⁵In of atom 3", "neighbours": "O at 2.04, 2.06, 2.06 and 2.11 Å; nearest metal Zn at 2.91 Å", "from_the_defect_Å": 5.27, "in_the_perfect_film": "O at 2.05, 2.06, 2.07 and 2.11 Å; nearest metal Zn at 2.94 Å", "moved_from_there_Å": 0.12, "spin_in_s,_p_and_d": {"r²SCAN": "0.003 0.000 0.000", "LAK": "0.002 0.000 0.000", "HSE06": "0.003 0.001 0.000"}, "isotropic_coupling_MHz": {"r²SCAN": 93.7, "LAK": 71.9, "HSE06": 75.3}, "principal_values_MHz": {"r²SCAN": [92.6, 93.0, 95.5], "LAK": [70.7, 71.1, 73.7], "HSE06": [74.0, 74.5, 77.4]}}], "ESR_pattern's_standard_deviation_mT": {"whole": {"r²SCAN": 138.3, "LAK": 129.0, "HSE06": 150.0}, "without_the_nucleus_that_adds_most": {"r²SCAN": 20.0, "LAK": 14.7, "HSE06": 17.3}}, "run_times": ["r²SCAN single point with spin, and hyperfine couplings, in VASP (162 atoms): 2,514 s on 16 vCPUs (AMD EPYC).", "LAK single point with spin, and hyperfine couplings, in VASP (162 atoms): 2,553 s on 16 vCPUs (AMD EPYC).", "HSE06 single point with spin, and hyperfine couplings, in VASP (162 atoms): 5,290 s on 32 vCPUs (Intel Xeon)."]}